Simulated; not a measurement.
{"material": "amorphous Sb₂₆Ge₁₂Te₆₂", "family": "selector and phase-change alloys", "design": {"base": "Te", "second": "Ge", "second_percent": 12, "third": "Sb", "third_percent": 26, "fourth": null, "fourth_percent": 0}, "nominal_atomic_percent": {"Ge": 12.0, "Sb": 26.0, "Te": 62.0}, "method": "One cell of this glass, which learned potentials quenched from the melt and DFT then relaxed. One cell's values scatter about the glass's. The melts were cooled under a load, which was chosen to bring six trial glasses near their measured densities. So fast a quench leaves more disorder than a real glass has, and the composition may really crystallise or unmix. The cells were relaxed in r²SCAN+rVV10 at one k-point, without spin, first by VASP and then more tightly by our DFT code, which moved this cell's atoms by up to 1.54 Å. The density, the neighbours, the spectrum and HSE06's levels are our DFT code's, of the cells as it left them. The moduli, the formation energy and any dielectric constant are VASP's, of the cells as VASP had left them. A cell counts as relaxed if no force is over 0.15 eV/Å. A learned potential proposes how the ions follow a strain or a field, and directions in which it slides are pinned. That can leave one cell's modulus a fifth too high. The moduli are Voigt's averages, an upper bound. Neighbours are counted within 0.4 Å of the sum of their covalent radii but not across four-membered rings, and their means are over the atoms. The mean bond length averages each kind of bond's median. The formation energy is from the elements' crystals and molecules, whose runs had their own cutoff and k-meshes, with no correction. The electrons' responses are plain r²SCAN's. The spectrum is our DFT code's, of independent electrons on a 2×2×2 mesh, with the empty bands raised by HSE06's shift. Tauc's line is fitted where α is 100,000 to 400,000 per cm. The index is at 1550 nm, from that spectrum alone. The index leaves out the defects' absorption, below the Tauc gap or under 0.25 eV in r²SCAN. From that cut up to the foot of the range of Tauc's fit, or to 0.2 eV above the cut if that is higher, ε₂ is capped by a curve of Tauc's form, (1 − cut/E)², which is scaled to meet the spectrum there, so that ε₂ falls to zero with no step. That shape is a choice. The cut, and the share of ε₂ that the cap keeps, are the whole glass's. A nearly gapless cell's index can be a fifth from the others'. In plain r²SCAN this cell's gap is 0.34 eV at Γ, but 0.16 eV on the spectrum's mesh, so a gap at Γ overstates its band gap.", "check_against_measurements": {"summary": "Against measurements on chalcogenide films and glasses, this method's mean error, and its root-mean-square error in a change, were: density 3% low and 4% (32 cases, and 1 with no value); Young's modulus 14% low and 20% (32 cases); index 7% high and 11% (18 cases); dielectric constant κ 4% high and 24% (8 cases, and 2 with no value); Tauc gap 22% low and 29% (27 cases). Over amorphous materials of all sorts, they were 1% high and 2% for 50 bond lengths, and 1% high and 13% for 53 coordination numbers. Between like materials the Tauc gap did no better than predicting no change. There were too few cases to judge dielectric constant κ. No formation energy or thermal conductivity was compared. The check didn't have the cap on the spectrum, or our DFT code's relaxation, spectra and levels, so the errors with those are untested.", "properties": {"density": {"bar": "met", "least_change_taken_as_resolved": "10%"}, "Young's modulus": {"bar": "missed, with an error in a change of 20%, against a bar of 13% and 44% for predicting no change", "least_change_taken_as_resolved": "22%"}, "refractive index": {"bar": "missed, with an error in a change of 11%, against a bar of 3.5% and 22% for predicting no change", "least_change_taken_as_resolved": "13%"}, "mean bond length": {"bar": "missed, with an error in a change of 2.7% among films, against a bar of 2% and 22% for predicting no change", "least_change_taken_as_resolved": "4%"}, "mean coordination number": {"bar": "missed, with an error in a change of 13% (15% among films), against a bar of 10% and 69% for predicting no change", "least_change_taken_as_resolved": "17%"}}, "failed": {"Tauc gap, between like materials": "an error in a change of 29%, against a bar of 9% and 24% for predicting no change"}}, "atoms_in_the_cell": {"Ge": 12, "Sb": 26, "Te": 62}, "density_g_per_cm3": 5.752, "youngs_modulus_gpa": null, "mean_coordination": 2.72, "mean_bond_length_angstrom": 2.839, "formation_energy_ev_per_atom": 0.027, "refractive_index": 5.066, "tauc_gap_ev": 0.544, "bulk_modulus_gpa": null, "shear_modulus_gpa": null, "hse06_gap_between_levels_at_gamma_ev": 0.478, "failures": ["It gave no response to a field. As VASP had left it, its gap in r²SCAN is under 0.25 eV, which is too narrow for a finite field."], "structure_from_the_learned_potential": {"cubic_cell_side_angstrom": 15.001, "positions_angstrom": {"Ge": [[12.922, 11.914, 4.118], [10.308, 11.696, 6.456], [2.642, 14.577, 13.367], [13.24, 9.138, 7.068], [1.802, 6.347, 3.42], [5.322, 8.554, 10.002], [11.735, 14.801, 13.441], [1.939, 8.363, 11.447], [2.746, 14.165, 1.737], [8.582, 8.498, 13.491], [10.749, 5.521, 14.52], [6.122, 2.025, 2.803]], "Sb": [[13.931, 14.445, 0.897], [11.825, 4.005, 9.908], [14.849, 6.207, 9.213], [0.28, 5.662, 14.073], [9.613, 2.708, 11.401], [5.099, 10.042, 2.723], [9.983, 11.444, 11.217], [5.011, 11.202, 6.522], [4.619, 10.542, 13.556], [10.707, 11.514, 0.217], [14.891, 3.179, 8.245], [10.193, 2.196, 1.522], [6.05, 4.641, 10.329], [12.265, 14.679, 8.741], [12.702, 8.655, 12.421], [8.836, 8.321, 2.482], [9.017, 5.918, 5.644], [2.762, 2.276, 4.882], [4.64, 13.054, 10.609], [13.547, 14.969, 6.118], [14.797, 3.22, 2.27], [1.024, 11.787, 8.585], [8.238, 13.248, 8.24], [6.608, 3.841, 5.855], [2.02, 6.691, 7.175], [6.579, 4.738, 0.041]], "Te": [[14.966, 12.505, 5.777], [11.681, 2.697, 14.142], [8.355, 5.483, 12.931], [2.478, 5.213, 1.19], [3.319, 11.64, 4.306], [13.645, 11.545, 1.656], [0.755, 4.588, 5.179], [14.465, 8.931, 9.989], [9.829, 0.433, 7.385], [10.152, 14.931, 11.274], [8.937, 11.221, 2.774], [13.505, 5.712, 1.338], [2.52, 0.579, 10.916], [13.972, 2.398, 10.832], [12.088, 11.847, 8.521], [0.683, 13.023, 14.165], [4.702, 1.952, 6.976], [2.386, 11.136, 11.895], [5.238, 2.058, 11.971], [14.67, 7.846, 3.309], [3.864, 7.362, 4.552], [9.295, 5.013, 2.056], [12.385, 11.958, 12.66], [8.066, 3.203, 8.933], [14.922, 2.128, 14.577], [6.865, 1.832, 0.315], [2.71, 1.475, 0.155], [3.44, 13.159, 7.855], [7.552, 8.237, 5.068], [0.479, 8.444, 13.936], [0.168, 13.889, 10.221], [8.13, 1.888, 4.516], [6.711, 8.12, 0.707], [12.688, 5.79, 12.342], [10.925, 8.34, 14.976], [6.623, 12.282, 1.687], [0.625, 0.088, 3.115], [1.898, 5.484, 10.998], [11.594, 9.783, 4.861], [0.698, 8.997, 5.858], [6.542, 10.873, 10.043], [8.278, 11.354, 13.567], [6.877, 6.947, 8.691], [6.497, 0.022, 9.714], [3.116, 8.994, 8.666], [4.762, 7.731, 12.405], [1.225, 0.907, 7.13], [9.896, 14.275, 0.338], [11.297, 5.891, 4.0], [6.856, 13.24, 5.807], [3.597, 4.003, 8.782], [11.118, 13.701, 4.762], [4.575, 0.055, 3.621], [12.772, 6.501, 6.639], [12.4, 2.016, 3.245], [3.027, 10.044, 0.842], [10.156, 8.636, 10.93], [5.021, 13.602, 13.732], [12.312, 2.893, 7.135], [5.016, 4.344, 3.464], [10.332, 6.853, 7.975], [4.23, 4.28, 13.353]]}}, "structure_relaxed_by_dft": {"cubic_cell_side_angstrom": 15.109, "positions_angstrom": {"Ge": [[13.034, 12.109, 4.194], [10.425, 11.747, 6.6], [2.59, 14.758, 13.576], [13.584, 9.316, 6.937], [1.925, 6.213, 3.383], [5.144, 8.583, 10.323], [11.846, 0.227, 13.58], [1.686, 8.312, 11.598], [2.487, 14.135, 1.752], [8.518, 8.847, 13.535], [10.521, 5.808, 14.402], [6.482, 0.831, 1.569]], "Sb": [[13.893, 14.633, 0.956], [12.304, 4.347, 9.813], [15.003, 6.179, 9.001], [0.17, 5.782, 14.352], [9.866, 3.155, 11.346], [5.216, 10.101, 2.675], [10.04, 11.866, 11.264], [5.108, 11.368, 6.73], [4.45, 10.394, 13.757], [10.711, 11.797, 0.133], [0.045, 3.062, 8.326], [10.229, 2.275, 1.49], [6.149, 4.749, 10.32], [12.507, 14.615, 9.002], [12.635, 8.914, 12.485], [8.922, 8.537, 2.661], [8.85, 6.19, 6.168], [2.855, 1.921, 5.131], [4.658, 13.047, 10.992], [13.711, 15.004, 6.35], [14.803, 3.128, 2.391], [1.228, 11.687, 9.12], [8.322, 13.104, 8.425], [7.174, 3.647, 4.208], [2.342, 6.742, 6.976], [6.582, 4.644, 14.932]], "Te": [[15.003, 12.511, 5.939], [12.051, 2.953, 14.344], [8.242, 5.834, 12.85], [2.453, 5.301, 1.017], [3.468, 12.033, 4.508], [13.669, 11.706, 1.72], [1.068, 4.457, 5.197], [14.375, 8.789, 9.984], [9.869, 0.213, 7.615], [10.32, 0.406, 11.372], [8.968, 11.469, 2.836], [13.52, 5.782, 1.494], [2.635, 0.71, 11.137], [14.11, 2.422, 10.882], [12.156, 11.826, 8.709], [0.639, 13.198, 14.456], [5.147, 2.48, 6.74], [2.139, 11.208, 12.028], [5.12, 1.926, 11.852], [14.822, 7.672, 3.405], [4.051, 7.131, 4.542], [8.868, 5.117, 2.276], [12.391, 12.327, 12.762], [8.243, 3.312, 9.014], [14.892, 2.206, 14.751], [7.727, 2.116, 14.488], [2.733, 1.418, 0.379], [3.48, 13.18, 8.181], [7.639, 8.584, 5.274], [0.326, 8.568, 14.056], [0.088, 13.94, 10.355], [8.341, 1.119, 3.674], [6.748, 8.317, 0.901], [12.482, 6.099, 12.464], [10.802, 8.558, 15.074], [6.611, 12.368, 1.682], [0.445, 0.111, 3.19], [1.72, 5.487, 11.015], [11.74, 9.942, 4.884], [0.963, 9.131, 5.766], [6.452, 10.836, 10.61], [8.344, 11.702, 13.666], [6.904, 7.18, 9.036], [6.953, 14.624, 10.513], [3.136, 8.992, 8.726], [4.365, 7.671, 12.682], [1.404, 0.713, 7.438], [9.842, 14.644, 0.245], [10.923, 5.791, 4.289], [6.736, 13.587, 6.16], [3.821, 4.197, 8.554], [11.25, 13.89, 5.08], [4.343, 14.627, 3.894], [12.998, 6.661, 6.421], [12.396, 2.037, 3.347], [2.969, 9.937, 1.005], [10.071, 9.023, 11.046], [4.86, 13.56, 14.027], [12.555, 2.949, 7.221], [5.033, 3.042, 2.482], [10.8, 7.11, 8.073], [4.225, 4.168, 13.301]]}}, "structure_as_vasp_had_left_it": {"cubic_cell_side_angstrom": 15.133, "positions_angstrom": {"Ge": [[13.011, 12.192, 4.155], [10.437, 11.798, 6.576], [2.546, 14.753, 13.488], [13.457, 9.264, 7.023], [1.969, 6.277, 3.464], [5.206, 8.579, 10.274], [11.876, 0.076, 13.739], [1.768, 8.419, 11.607], [2.672, 14.286, 1.655], [8.541, 8.581, 13.613], [10.674, 5.666, 14.564], [6.288, 1.861, 2.556]], "Sb": [[13.978, 14.667, 0.933], [12.265, 4.267, 9.832], [14.948, 6.218, 9.044], [0.305, 5.792, 14.329], [9.886, 2.921, 11.292], [5.138, 10.202, 2.788], [9.996, 11.546, 11.216], [5.042, 11.355, 6.6], [4.432, 10.497, 13.831], [10.679, 11.786, 0.051], [0.036, 3.114, 8.267], [10.234, 2.327, 1.693], [6.144, 4.731, 10.361], [12.577, 14.624, 9.065], [12.634, 8.726, 12.491], [8.951, 8.539, 2.518], [9.036, 6.14, 5.822], [3.007, 2.142, 4.916], [4.589, 13.021, 10.859], [13.722, 0.041, 6.362], [14.933, 3.193, 2.36], [0.931, 11.786, 8.555], [8.3, 13.213, 8.328], [6.816, 3.646, 5.714], [2.244, 6.852, 7.12], [6.554, 4.762, 14.978]], "Te": [[0.02, 12.727, 5.767], [11.832, 2.774, 14.439], [8.38, 5.5, 12.915], [2.572, 5.288, 1.135], [3.402, 11.86, 4.384], [13.648, 11.76, 1.688], [1.071, 4.47, 5.211], [14.454, 8.842, 10.015], [9.914, 0.306, 7.613], [10.454, 0.172, 11.414], [8.977, 11.463, 2.745], [13.645, 5.78, 1.413], [2.669, 0.703, 11.042], [14.079, 2.267, 10.758], [12.225, 11.824, 8.628], [0.63, 13.182, 14.412], [4.866, 2.069, 7.091], [2.251, 11.175, 12.096], [5.134, 1.894, 11.809], [14.893, 7.731, 3.419], [4.03, 7.29, 4.679], [9.19, 5.085, 2.04], [12.363, 12.075, 12.657], [8.199, 3.18, 8.963], [14.978, 2.215, 14.748], [7.167, 1.95, 0.064], [2.693, 1.529, 0.147], [3.384, 13.188, 7.997], [7.716, 8.535, 5.178], [0.372, 8.573, 14.092], [0.084, 13.79, 10.305], [8.279, 1.619, 4.309], [6.785, 8.234, 0.791], [12.727, 5.863, 12.456], [10.883, 8.419, 15.077], [6.626, 12.322, 1.563], [0.588, 0.159, 3.147], [1.775, 5.441, 10.995], [11.77, 10.001, 4.861], [0.812, 9.174, 5.846], [6.466, 10.881, 10.429], [8.33, 11.433, 13.598], [6.864, 7.095, 8.923], [6.934, 14.633, 10.491], [3.098, 9.067, 8.802], [4.534, 7.735, 12.673], [1.4, 0.833, 7.248], [9.796, 14.495, 0.182], [11.177, 5.957, 4.003], [6.698, 13.599, 6.076], [3.545, 4.296, 8.889], [11.241, 13.979, 5.096], [4.75, 15.038, 3.397], [13.045, 6.632, 6.395], [12.511, 2.094, 3.357], [2.95, 9.939, 1.038], [10.142, 8.693, 11.0], [4.849, 13.63, 13.954], [12.585, 2.999, 7.112], [5.188, 4.14, 3.369], [10.762, 6.971, 7.976], [4.277, 4.273, 13.21]]}}, "notes_on_the_results": {"why_null": "Values of youngs_modulus_gpa, bulk_modulus_gpa and shear_modulus_gpa that aren't known to be sound are left out."}, "run_times": ["melt and quench on a learned NEP in LAMMPS, and an anneal on PET-MAD-S 1.6, 6 runs (100 atoms): 1,099 to 1,368 s each on 4 vCPUs (AMD EPYC).", "r²SCAN+rVV10 relaxation in our DFT code, 6 runs (100 atoms): 135 to 514 s each on 8 vCPUs (AMD EPYC).", "r²SCAN optical spectrum and HSE06 levels in our DFT code, 6 runs (100 atoms): 131 to 246 s each on 16 vCPUs (AMD EPYC, Intel Xeon)."]}